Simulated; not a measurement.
{"formula": "Rb2RaBr4", "space_group": "I-42d", "property": "relaxed structure and formation energy", "method": {"name": "r²SCAN+rVV10", "program": "dft", "known_error": "On compounds with a large volume per atom in our tests, it missed measured formation enthalpies by 0.06 eV per atom and volumes by 1.7% on average."}, "notes": ["A learned potential took the relaxation's first steps, and DFT finished it. No distortion of lower symmetry was looked for, except any that an order of spins or orbitals brings, so the crystal may be unstable against one.", "The values with spin–orbit coupling rest on a further run, with no atom moved. All the others leave it out.", "The hull is built from a list of measured and predicted phases of these elements, in the same method. Most of those were relaxed by a learned potential and then loosely by DFT, which in a few left the potential's cell as it was.", "The formation energy is relative to bcc Rb, bcc Ra and solid Br₂.", "Our list of phases has no other structure of this formula, so none was compared.", "Nearly all the compounds of Ra from which the hull is built are copies of like elements' compounds, so a missing competing phase is likelier than usual.", "Radium has no stable isotope, so this crystal is radioactive.", "The gap of a halide in r²SCAN+rVV10 is typically 25 to 35% too narrow, by our tests.", "With spin–orbit coupling a gap in r²SCAN+rVV10 is usually too narrow, so it needn't be nearer the real one than the gap without."], "structure": {"cell": {"a": 10.029, "c": 10.081}, "sites": [["Rb", "8d", 0.3833, 0.25, 0.125], ["Ra", "4a", 0, 0, 0], ["Br", "16e", 0.0725, 0.1766, 0.2938]], "relaxed_in": "r²SCAN+rVV10", "before_relaxation": {"source": "a guess, made by putting other elements into another crystal's structure, with its cell estimated from like compounds, by learned potentials and a fit to DFT's volumes", "space_group": "I-42d", "cell": {"a": 10.106, "c": 10.265}, "sites": [["Rb", "8d", 0.3853, 0.25, 0.125], ["Ra", "4a", 0, 0, 0], ["Br", "16e", 0.074, 0.1783, 0.2946]]}}, "values": {"formation_energy_eV_per_atom": -2.216, "energy_above_hull_meV_per_atom": 0, "cohesive_energy_eV_per_atom": 3.54, "band_gap_eV": 4.81, "gap_is_direct": false, "least_direct_gap_eV": 4.86, "density_g_per_cm3": 4.69, "volume_Å3_per_atom": 36.21, "magnetic_order": "none", "formation_energy_with_spin_orbit_eV_per_atom": -2.212, "band_gap_with_spin_orbit_eV": 4.71, "least_direct_gap_with_spin_orbit_eV": 4.71, "dimensions_of_bonding": 3, "is_polar": false, "nearest_neighbours_Å": {"Ra–Br": 3.35, "Rb–Br": 3.39}, "neighbours": {"Rb": "8 Br at 3.39 to 3.63 Å", "Ra": "8 Br (4 at 3.35 and 4 at 3.53 Å)", "Br": "2 Ra at 3.35 and 3.53 Å and 4 Rb at 3.39 to 3.63 Å"}, "lowest_mixture_of_other_formulas": [{"formula": "RbBr", "space_group": "Pm-3m", "share_of_atoms": 0.571, "formation_energy_eV_per_atom": -1.985, "structure_is_from": "the Materials Project"}, {"formula": "RaBr2", "space_group": "Pnma", "share_of_atoms": 0.429, "formation_energy_eV_per_atom": -2.511, "structure_is_by_analogy": true}], "energy_above_that_mixture_meV_per_atom": -6}, "notes_on_the_results": {"notes": ["Through its 8 Br, Ra shares edges with 4 Ra. That count leaves out Rb.", "The RbBr in the mixture lies 3 meV per atom below its usual form, which is in space group Fm-3m (COD 9009737).", "The relaxed crystal is itself among the listed phases, one built by analogy with a form of Rb₂BaBr₄.", "No moments survive from a start with parallel spins.", "The band gap is indirect, from the zone-boundary point k = (0, 0, 1) to Γ. The least direct gap lies at Γ. Here k is in the reciprocal axes of the conventional cell."]}, "run_times": {"relaxation_and_ground_state": ["The learned potential PET-MAD, first guess at the structure, which DFT may not use (14 atoms): 19 s on 4 vCPUs (AMD EPYC).", "r²SCAN+rVV10 single point, 2 runs (14 atoms): 49 s (16 k-points) and 2.4 min (3×3×3 k-mesh, spin-polarised) on 4 vCPUs (Intel Xeon).", "r²SCAN+rVV10 relaxation, 2 runs (14 atoms): 49 s (72 k-points, 2 steps) and 74 s (3×3×3 k-mesh, 7 steps) on 16 vCPUs (Intel Xeon).", "r²SCAN+rVV10 single point with band energies (14 atoms, 3×3×3 k-mesh, bands at 25 k-points): 24 s on 16 vCPUs (Intel Xeon).", "r²SCAN+rVV10 single point with band energies (14 atoms, 3×3×3 k-mesh, bands at 6 k-points): 22 s on 4 vCPUs (AMD EPYC).", "r²SCAN+rVV10+SOC single point with band energies, 2 runs (14 atoms, 16 k-points): 68 s (bands at 8 k-points) and 5.4 min (with a search for the band edges over many further k-points) on 16 vCPUs (Intel Xeon).", "Together these used 2.7 vCPU-hours."]}}